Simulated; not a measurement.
{"formula": "GaAlAs2", "space_group": "P-4m2", "property": "Seebeck coefficient against doping and temperature", "of": {"carriers": "electrons"}, "method": {"name": "Boltzmann equation at a constant relaxation time, on r²SCAN's bands with spin–orbit coupling", "program": "The DFT code and BoltzTraP2 26.3.1"}, "notes": ["BoltzTraP2 interpolated the bands from 359 k-points that symmetry leaves distinct, and misses further points near the edges by about 1 meV.", "Each mass is that of one parabolic band with as many electrons and the same conductivity or Seebeck coefficient.", "The values without an axis are for grains of all orientations side by side.", "While one sign of carrier conducts, the coefficient depends on how the relaxation time changes with energy, and not on its length. The second set of values has scattering in proportion to the density of states, which in doped crystals missed measurements by more, nearly always falling short, and sometimes had the wrong sign.", "Doping only moves the Fermi level in the static crystal's bands, which is crude at 10²¹ per cm³. Phonon drag and polarons are left out, and whether the crystal can be so doped or so heated isn't calculated.", "The remaining notes are on the crystal's structure and ground state.", "The gap in r²SCAN is typically 20 to 30% too narrow, by our tests."], "caution": "Some of these results are doubtful; see the notes after them.", "structure": {"cell": {"a": 4.013, "c": 5.668}, "sites": [["Ga", "1a", 0, 0, 0], ["Al", "1c", 0.5, 0.5, 0.5], ["As", "2g", 0, 0.5, 0.2507]], "relaxed_in": "r²SCAN", "starting_structure": "an ordered model of a disordered alloy, made by putting other elements into a structure from the Materials Project or the Crystallography Open Database and relaxing it with the learned potential PET-OMat"}, "values": {"net_doping_per_cm3": [1e+18, 1e+19, 1e+20, 1e+21], "seebeck_coefficient_microvolt_per_K": {"300 K": [-339, -161, -59, -37], "600 K": [-452, -263, -126, -72], "900 K": [-542, -349, -191, -103]}, "seebeck_coefficient_with_scattering_by_density_of_states_microvolt_per_K": {"300 K": [-278, -105, -10, -14], "600 K": [-370, -181, -34, -19], "900 K": [-433, -239, -72, -23]}, "seebeck_coefficient_by_axis_microvolt_per_K": {"a": {"300 K": [-341, -164, -61, -36], "600 K": [-457, -268, -128, -70], "900 K": [-545, -352, -192, -102]}, "c": {"300 K": [-334, -155, -52, -39], "600 K": [-441, -252, -121, -76], "900 K": [-533, -341, -189, -108]}}, "conductivity_over_relaxation_time_1e18_per_ohm_m_s": {"300 K": [0.16, 1.6, 14, 81], "600 K": [0.15, 1.5, 12, 80], "900 K": [0.13, 1.3, 11, 79]}, "conductivity_over_relaxation_time_by_axis_1e18_per_ohm_m_s": {"a": {"300 K": [0.16, 1.6, 15, 86], "600 K": [0.15, 1.5, 13, 85], "900 K": [0.14, 1.3, 12, 83]}, "c": {"300 K": [0.16, 1.6, 11, 70], "600 K": [0.14, 1.4, 10, 70], "900 K": [0.11, 1.1, 9.5, 69]}}, "undoped_seebeck_coefficient_microvolt_per_K": {"900 K": -388}, "undoped_seebeck_coefficient_with_scattering_by_density_of_states_microvolt_per_K": {"900 K": -695}, "undoped_seebeck_coefficient_by_axis_microvolt_per_K": {"a": {"900 K": -407}, "c": {"900 K": -344}}, "undoped_conductivity_over_relaxation_time_1e18_per_ohm_m_s": {"900 K": 0.0015}, "undoped_conductivity_over_relaxation_time_by_axis_1e18_per_ohm_m_s": {"a": {"900 K": 0.0016}, "c": {"900 K": 0.0014}}, "undoped_carriers_of_each_sign_per_cm3": {"900 K": 8700000000000000.0}, "fermi_level_above_the_conduction_band_bottom_eV": {"300 K": [-0.03, 0.04, 0.21, 0.48], "600 K": [-0.13, 0.0, 0.18, 0.47], "900 K": [-0.27, -0.08, 0.13, 0.45]}, "conductivity_mass_in_electron_masses": {"300 K": [0.17, 0.18, 0.21, 0.35], "600 K": [0.19, 0.19, 0.23, 0.35], "900 K": [0.22, 0.22, 0.25, 0.36]}, "seebeck_mass_in_electron_masses": {"300 K": [0.3, 0.31, 0.43, 1.2], "600 K": [0.36, 0.38, 0.52, 1.2], "900 K": [0.48, 0.5, 0.64, 1.2]}, "highest_power_factor_over_relaxation_time_1e10_W_per_m_K2_s": {"300 K": 11, "600 K": 41, "900 K": 84}, "doping_at_that_power_factor_per_cm3": {"300 K": 1e+21, "600 K": 1e+21, "900 K": 1e+21}, "seebeck_coefficient_at_that_power_factor_microvolt_per_K": {"300 K": -37, "600 K": -72, "900 K": -103}, "with_a_coefficient_of_at_least_100_microvolt_per_K": {"highest_power_factor_over_relaxation_time_1e10_W_per_m_K2_s": {"300 K": 4.6, "600 K": 29}, "doping_at_that_power_factor_per_cm3": {"300 K": 3e+19, "600 K": 3e+20}, "seebeck_coefficient_at_that_power_factor_microvolt_per_K": {"300 K": -101, "600 K": -100}}, "gap_of_these_bands_eV": 1.37}, "ground_state": {"method": "r²SCAN", "program": "dft", "energy_above_hull_meV_per_atom": 4, "magnetic_order": "none"}, "notes_on_the_results": {"notes": ["The bands have a gap of 1.37 eV, against a gap of 1.47 eV without spin–orbit coupling.", "Within 0.3 eV of their bottom, the conduction bands have minima at R (2 valleys), at Γ (one valley, 0.08 eV higher) and at a point near k = (0.46, 0.46, 0) (one valley, 0.29 eV higher). Here k is in the reciprocal axes of the conventional cell. Valleys with a barrier of under 15 meV between them count as one.", "The undoped values hang on the gap, and the coefficient above all on the assumption that electrons and holes have the same relaxation time. At 900 K they hold only for a perfect crystal, since a real one's defects can outnumber so few carriers. At 300 and 600 K the gap is too wide for the sums to give them.", "The highest power factor is sought among the dopings of 10¹⁷ to 10²¹ per cm³ that give the coefficient the carriers' own sign, and leave the Fermi level within 0.5 eV of the gap. At 300, 600 and 900 K it is still rising at one of those limits. At 300 and 600 K its coefficient is under 100 μV/K in size, so the carriers' own conduction of heat would leave a poor thermoelectric."], "on_the_method": {"known_error": "In our only tests with gaps over 1 eV in r²SCAN, on three oxides and TiCoSb, whose gaps reach 2.2 eV, it fell short of all 14 measured coefficients, typically by a third."}}, "run_times": {"this_property": ["r²SCAN+SOC single point with band energies, 2 runs (4 atoms, 96 k-points): 15 s (bands at 50 k-points) and 16 s (bands at 60 k-points) on 4 vCPUs.", "r²SCAN+SOC single point with band energies, 2 runs (4 atoms, 96 k-points): 8 s (bands at 148 k-points) and 13 s (bands at 137 k-points) on 16 vCPUs (AMD EPYC).", "BoltzTraP2, band interpolation and Boltzmann transport (4 atoms, 12 bands, 359 irreducible k-points): 23 s on 4 vCPUs (AMD EPYC).", "BoltzTraP2, band interpolation and search for valleys (4 atoms, 12 bands, 359 irreducible k-points): 25 s on 4 vCPUs (AMD EPYC).", "Together these used 11 vCPU-minutes."]}}